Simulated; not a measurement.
{"series": "Core levels of the products of the adsorption of the chlorosilanes on bare amorphous Al₂O₃", "what_changes": "the number of Cl", "about": "These values are gathered from the members' own records, and the series may have further members that aren't given here. A pair of members is compared in the methods that have both. The methods disagree on it if two put it in opposite orders, each by more than any stated margin, and it's otherwise too close to tell if one is within that margin. Signs are counted likewise. A percentage is null where the mean size is within the margin. Agreement between methods doesn't show that they're right.", "quantities": [{"quantity": "Si 2p3/2 binding energy from the clean face's vacuum level, in eV", "methods_and_checks": ["Plane-wave PAW DFT in VASP 6.6.1, as the difference of total energies with and without a core hole, corrected on a surface for the hole's periodic images. Each functional takes the same structure, which r²SCAN+rVV10 in our DFT code relaxed, mostly from a learned potential's proposal. Each element's binding energies are tied to one measured line, so the functionals' agreement on their size shows little, and it's their changes between members that test them. The runs have a frozen core, and on our test molecules r²SCAN's 2p shifts of Al, Si, P and S were on average 6 to 7% larger than all-electron PySCF's, by up to 0.6 eV, and some metals' were off by as large a share or more. A small shift whose initial- and final-state parts nearly cancel can be off by a larger one. A member with unlike atoms of an element gives the sort that its note names. Unless the quantity names an element, that atom can be of another element from one member to the next, as the one that binds comes first. Outside metals each face has its own zero, its vacuum level, so a change of binding energy between faces includes that of their potentials, and spectra wouldn't show it as it stands. Members can differ in their site and coverage, and their own records have the known errors."], "members": [{"member": "SiH4", "note": "2p3/2 of Si in SiH3, bonded to 3 H, and to O of the surface; its sort is unchecked against measurements", "r²SCAN": 107.36, "HSE06": 107.39, "PBEsol": 107.24}, {"member": "SiH2Cl2", "note": "2p3/2 of Si in ClH2Si, bonded to 2 H and Cl, and to O of the surface; its sort is unchecked against measurements", "r²SCAN": 108.16, "HSE06": 108.2, "PBEsol": 108.0}, {"member": "SiCl4", "note": "2p3/2 of Si in Cl2Si, bonded to 2 Cl, and to 2 O of the surface; its sort is unchecked against measurements", "r²SCAN": 109.73, "HSE06": 109.79, "PBEsol": 109.46}], "agreement": {"margin": 0.1, "all methods": {"on_each_member's_sign": {"agree": 3, "disagree": 0}, "on_each_pair's_order": {"agree": 3, "disagree": 0}}, "HSE06 against r²SCAN": {"on_each_member's_sign": {"agree": 3, "disagree": 0}, "on_each_pair's_order": {"agree": 3, "disagree": 0}, "mean_difference": 0.0433, "mean_absolute_difference_as_percent_of_the_mean_size": 0.0, "mean_absolute_difference_in_changes_between_members_as_percent_of_their_mean_size": 1.3}, "PBEsol against r²SCAN": {"on_each_member's_sign": {"agree": 3, "disagree": 0}, "on_each_pair's_order": {"agree": 3, "disagree": 0}, "mean_difference": -0.183, "mean_absolute_difference_as_percent_of_the_mean_size": 0.2, "mean_absolute_difference_in_changes_between_members_as_percent_of_their_mean_size": 6.3}}}, {"quantity": "shift of the named atom's line from the free molecule's, in eV", "methods_and_checks": ["Plane-wave PAW DFT in VASP 6.6.1, as the difference of total energies with and without a core hole, corrected on a surface for the hole's periodic images. Each functional takes the same structure, which r²SCAN+rVV10 in our DFT code relaxed, mostly from a learned potential's proposal. Each element's binding energies are tied to one measured line, so the functionals' agreement on their size shows little, and it's their changes between members that test them. The runs have a frozen core, and on our test molecules r²SCAN's 2p shifts of Al, Si, P and S were on average 6 to 7% larger than all-electron PySCF's, by up to 0.6 eV, and some metals' were off by as large a share or more. A small shift whose initial- and final-state parts nearly cancel can be off by a larger one. A member with unlike atoms of an element gives the sort that its note names. Unless the quantity names an element, that atom can be of another element from one member to the next, as the one that binds comes first. Outside metals each face has its own zero, its vacuum level, so a change of binding energy between faces includes that of their potentials, and spectra wouldn't show it as it stands. Members can differ in their site and coverage, and their own records have the known errors."], "members": [{"member": "SiH4", "note": "2p3/2 of Si in SiH3, bonded to 3 H, and to O of the surface; counted from free SiH4's Si bonded to 4 H; its sort is unchecked against measurements", "r²SCAN": 0.26, "HSE06": 0.29, "PBEsol": 0.14}, {"member": "SiH2Cl2", "note": "2p3/2 of Si in ClH2Si, bonded to 2 H and Cl, and to O of the surface; counted from free SiH2Cl2's Si bonded to 2 H and 2 Cl; its sort is unchecked against measurements", "r²SCAN": -0.69, "HSE06": -0.68, "PBEsol": -0.74}, {"member": "SiCl4", "note": "2p3/2 of Si in Cl2Si, bonded to 2 Cl, and to 2 O of the surface; counted from free SiCl4's Si bonded to 4 Cl; its sort is unchecked against measurements", "r²SCAN": -0.47, "HSE06": -0.49, "PBEsol": -0.53}], "agreement": {"margin": 0.1, "all methods": {"on_each_member's_sign": {"agree": 3, "disagree": 0}, "on_each_pair's_order": {"agree": 3, "disagree": 0}}, "HSE06 against r²SCAN": {"on_each_member's_sign": {"agree": 3, "disagree": 0}, "on_each_pair's_order": {"agree": 3, "disagree": 0}, "mean_difference": 0.00667, "mean_absolute_difference_as_percent_of_the_mean_size": 4.2, "mean_absolute_difference_in_changes_between_members_as_percent_of_their_mean_size": 5.3}, "PBEsol against r²SCAN": {"on_each_member's_sign": {"agree": 3, "disagree": 0}, "on_each_pair's_order": {"agree": 3, "disagree": 0}, "mean_difference": -0.0767, "mean_absolute_difference_as_percent_of_the_mean_size": 16.2, "mean_absolute_difference_in_changes_between_members_as_percent_of_their_mean_size": 7.4}}}, {"quantity": "shift from the substrate's own line, of a surface atom that the species has changed, in eV", "methods_and_checks": ["Plane-wave PAW DFT in VASP 6.6.1, as the difference of total energies with and without a core hole, corrected on a surface for the hole's periodic images. Each functional takes the same structure, which r²SCAN+rVV10 in our DFT code relaxed, mostly from a learned potential's proposal. Each element's binding energies are tied to one measured line, so the functionals' agreement on their size shows little, and it's their changes between members that test them. The runs have a frozen core, and on our test molecules r²SCAN's 2p shifts of Al, Si, P and S were on average 6 to 7% larger than all-electron PySCF's, by up to 0.6 eV, and some metals' were off by as large a share or more. A small shift whose initial- and final-state parts nearly cancel can be off by a larger one. A member with unlike atoms of an element gives the sort that its note names. Unless the quantity names an element, that atom can be of another element from one member to the next, as the one that binds comes first. Outside metals each face has its own zero, its vacuum level, so a change of binding energy between faces includes that of their potentials, and spectra wouldn't show it as it stands. Members can differ in their site and coverage, and their own records have the known errors."], "members": [{"member": "SiH4", "note": "1s of surface O bonded to 2 Al, and to Si of the species; its sort is unchecked against measurements", "r²SCAN": 1.11, "HSE06": 1.09, "PBEsol": 1.1}, {"member": "SiH2Cl2", "note": "1s of surface O bonded to 2 Al, and to Si of the species; its sort is unchecked against measurements", "r²SCAN": 1.3, "HSE06": 1.29, "PBEsol": 1.27}, {"member": "SiCl4", "note": "1s of surface O bonded to 2 Al, and to Si of the species; its sort is unchecked against measurements", "r²SCAN": 1.7, "HSE06": 1.73, "PBEsol": 1.67}], "agreement": {"margin": 0.1, "all methods": {"on_each_member's_sign": {"agree": 3, "disagree": 0}, "on_each_pair's_order": {"agree": 3, "disagree": 0}}, "HSE06 against r²SCAN": {"on_each_member's_sign": {"agree": 3, "disagree": 0}, "on_each_pair's_order": {"agree": 3, "disagree": 0}, "mean_difference": 0.0, "mean_absolute_difference_as_percent_of_the_mean_size": 1.5, "mean_absolute_difference_in_changes_between_members_as_percent_of_their_mean_size": 8.5}, "PBEsol against r²SCAN": {"on_each_member's_sign": {"agree": 3, "disagree": 0}, "on_each_pair's_order": {"agree": 3, "disagree": 0}, "mean_difference": -0.0233, "mean_absolute_difference_as_percent_of_the_mean_size": 1.7, "mean_absolute_difference_in_changes_between_members_as_percent_of_their_mean_size": 3.4}}}, {"quantity": "Cl 2p3/2 binding energy from the clean face's vacuum level, in eV", "methods_and_checks": ["Plane-wave PAW DFT in VASP 6.6.1, as the difference of total energies with and without a core hole, corrected on a surface for the hole's periodic images. Each functional takes the same structure, which r²SCAN+rVV10 in our DFT code relaxed, mostly from a learned potential's proposal. Each element's binding energies are tied to one measured line, so the functionals' agreement on their size shows little, and it's their changes between members that test them. The runs have a frozen core, and on our test molecules r²SCAN's 2p shifts of Al, Si, P and S were on average 6 to 7% larger than all-electron PySCF's, by up to 0.6 eV, and some metals' were off by as large a share or more. A small shift whose initial- and final-state parts nearly cancel can be off by a larger one. A member with unlike atoms of an element gives the sort that its note names. Unless the quantity names an element, that atom can be of another element from one member to the next, as the one that binds comes first. Outside metals each face has its own zero, its vacuum level, so a change of binding energy between faces includes that of their potentials, and spectra wouldn't show it as it stands. Members can differ in their site and coverage, and their own records have the known errors."], "members": [{"member": "SiH2Cl2", "note": "2p3/2 of Cl, bonded to Al of the surface; its sort is unchecked against measurements", "r²SCAN": 204.34, "HSE06": 204.33, "PBEsol": 204.35}, {"member": "SiCl4", "note": "2p3/2 of Cl, bonded to Al of the surface; its sort is unchecked against measurements", "r²SCAN": 204.45, "HSE06": 204.44, "PBEsol": 204.46}], "agreement": {"margin": 0.1, "all methods": {"on_each_member's_sign": {"agree": 2, "disagree": 0}, "on_each_pair's_order": {"agree": 1, "disagree": 0}}, "HSE06 against r²SCAN": {"on_each_member's_sign": {"agree": 2, "disagree": 0}, "on_each_pair's_order": {"agree": 1, "disagree": 0}, "mean_difference": -0.01, "mean_absolute_difference_as_percent_of_the_mean_size": 0.0, "mean_absolute_difference_in_changes_between_members_as_percent_of_their_mean_size": 0.0}, "PBEsol against r²SCAN": {"on_each_member's_sign": {"agree": 2, "disagree": 0}, "on_each_pair's_order": {"agree": 1, "disagree": 0}, "mean_difference": 0.01, "mean_absolute_difference_as_percent_of_the_mean_size": 0.0, "mean_absolute_difference_in_changes_between_members_as_percent_of_their_mean_size": 0.0}}}]}